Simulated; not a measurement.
{"molecule": "MoCp", "what": "How (cyclopentadienyl)molybdenum ionises, takes up an electron and breaks into ions, in the gas", "formula": "C5H5Mo", "ligands": {"Cp": "cyclopentadienyl"}, "about": "Each species is calculated as one molecule in vacuum, in its lowest form found. Molecules are chosen to fill series, and some have never been made.", "series": ["The ions of MCp, in the gas", "The ions of MoX, in the gas", "The ions of MoCpHₙ, in the gas", "The ions of MoCpMeₙ, in the gas", "The ions of MoCpFₙ, in the gas", "The ions of MoCpClₙ, in the gas", "The ions of MoCpBrₙ, in the gas", "The ions of MoCp(NH2)ₙ, in the gas", "The ions of MoCp(OH)ₙ, in the gas", "The ions of MoCp(OMe)ₙ, in the gas", "The ions of MoCp(CO)ₙ, in the gas", "Ions by the loss of Cp from MCp, in the gas", "Ions by the loss of X from MoX, in the gas", "Ions by the loss of Cp from MoCpHₙ, in the gas", "Ions by the loss of Cp from MoCpMeₙ, in the gas", "Ions by the loss of Cp from MoCpFₙ, in the gas", "Ions by the loss of Cp from MoCpClₙ, in the gas", "Ions by the loss of Cp from MoCpBrₙ, in the gas", "Ions by the loss of Cp from MoCp(NH2)ₙ, in the gas", "Ions by the loss of Cp from MoCp(OH)ₙ, in the gas", "Ions by the loss of Cp from MoCp(OMe)ₙ, in the gas", "Ions by the loss of Cp from MoCp(CO)ₙ, in the gas"], "method": {"program": "PySCF 2.15.1, with density fitting. Our own code converges most of its orbitals, by direct minimisation, moves the atoms, and does some of its sums in a faster order.", "structures": "Relaxed in ωB97X-D3(BJ) and def2-TZVP (def2-SVP on C and H past 12 atoms), with core potentials beyond Kr, and with diffuse s and p functions for an anion. Differences of its forces gave the harmonic vibrations. Hirshfeld's charges and spins rest on spherical, spin-restricted Hartree–Fock atoms in their ground configurations, with fractional fillings.", "search": "A neutral's shapes, conformers and spins were searched with the learned potential OrbMol-v2, and then with DFT. Each ion was relaxed in its likely spins, first in def2-SVP, from the neutral's structure, from forms that the potential proposed and, with up to 8 atoms, from stretched and bent ones. It's the lowest form that any start reached, even if its bonds changed. Other isomers weren't searched for, and may lie lower.", "energies": "Differences of single points on those structures, with all electrons and scalar relativity (X2C), in x2c-TZVPPall with diffuse s, p and d functions (on H, x2c-TZVPall with a diffuse s). Each electronic state is the lowest found in ωB97X-D3(BJ), and the other methods start from it. Open shells are unrestricted, and so is a singlet where that was found to lower it. The main method is ωB97M-V, whose VV10 term is added after convergence, and B2GP-PLYP is a double hybrid. Each species has the spin that is lowest in ωB97M-V, unless all three other functionals put another lower. PBE0, and r²SCAN more so, tend to spread a hole or an extra electron too widely, which makes such ions too stable. An anion counts only if it holds its electron, in ωB97M-V and at its own structure, since the energy of one that doesn't depends on the basis.", "CCSD(T)": "On BHandHLYP's determinant of the same state, in x2c-QZVPPall with diffuse s to f functions (on H, x2c-TZVPPall with diffuse s and p). The empty orbitals are cut to the natural ones with fillings over about 10⁻⁴, and MP2 adds the rest. The valence is correlated, with the outer core of groups 1 to 12 and the filled d shell of groups 13 and 14. It isn't extrapolated to a complete basis.", "shared_terms": "Every method's value includes the same spin–orbit shift, from two-component X2C with Boettger's screening, in a split-valence basis, with 30% exact and 70% non-collinear Slater exchange, whose spin part is scaled where a transition metal's spin would otherwise change. In tests that scaling itself lowered a state by up to 0.14 eV (2% of an ionisation energy), and which states had it isn't recorded. The shift can also miss much of a degenerate level's lowering, which matters most in small radicals of heavy metals. Adiabatic values and thresholds are for 0 K, with the same unscaled zero-point energies. Vertical ones have none. An affinity is positive where the anion lies below the neutral.", "neutrals_whose_search_was_refined_in_PBE0-D3(BJ)_in_dft": ["Cp"]}, "checks_against_measurements": ["On 24 measured vertical ionisation energies of transition metals' compounds (d⁰ and d¹⁰ halides and oxides, metallocenes and two carbonyls), ωB97M-V is off by a mean of 0.22 eV (2.3%), which passes the limit of 5% that was set beforehand, as do its trends. Its mean signed error is -0.7%, and its largest is 0.64 eV. Its differences between related molecules are 32% off, and 27 of the 30 that are clearly not zero have the right sign. The other methods' mean errors are PBE0-D3(BJ) 3.5% on 24, r²SCAN-D4 4.2% on 24, B2GP-PLYP-D3(BJ) 4.2% on 24, CCSD(T) 1.6% on 16.", "On 23 measured adiabatic ionisation energies of transition metals' compounds (small oxides, carbonyls, Cp compounds and three monofluorides), ωB97M-V is off by a mean of 0.22 eV (2.9%), which passes the limit of 5% that was set beforehand, as do its trends. Its mean signed error is -1.8%, and its largest is 0.68 eV. Its differences between related molecules are 16% off, and 37 of the 38 that are clearly not zero have the right sign. The other methods' mean errors are PBE0-D3(BJ) 2.4% on 23, r²SCAN-D4 2.7% on 23, B2GP-PLYP-D3(BJ) 7.1% on 23, CCSD(T) 1.7% on 14.", "On 36 measured adiabatic electron affinities of transition metals' compounds (mostly oxides and carbonyls, with only two halides), ωB97M-V is off by a mean of 0.20 eV (9.8%), which passes the limit of 12% that was set beforehand, as do its trends. Its mean signed error is -5.6%, and its largest is 0.82 eV. Its differences between related molecules are 32% off, and 71 of the 72 that are clearly not zero have the right sign. The other methods' mean errors are PBE0-D3(BJ) 9.5% on 36, r²SCAN-D4 10.7% on 36, B2GP-PLYP-D3(BJ) 18.5% on 36, CCSD(T) 4.9% on 30.", "On 14 measured vertical detachment energies (two thirds of them of metal halides' closed-shell anions), ωB97M-V is off by a mean of 0.13 eV (2.7%), but that is too few to judge. It gave no value for 1 more. Its mean signed error is -2.0%, and its largest is 0.22 eV. Its differences between related molecules are 17% off, and 5 of the 5 that are clearly not zero have the right sign. The other methods' mean errors are PBE0-D3(BJ) 11.1% on 14, r²SCAN-D4 15.0% on 14, B2GP-PLYP-D3(BJ) 5.4% on 14, CCSD(T) 1.2% on 14.", "On 16 measured thresholds of dissociative ionisation (of halomethanes, three hydrides and three carbonyls), ωB97M-V is off by a mean of 0.25 eV (2.1%), which passes the limit of 3% that was set beforehand, as do its trends. It had no case like this one, so this counts as unchecked.", "Vertical affinities and the other thresholds have no check of their own."], "check_of_the_search": "120 of these molecules, of up to 25 atoms, were drawn at random and calculated again from other starts, with twice the search. Of 63 main-group ones, 59 kept their ionisation energies and adiabatic affinity within 0.05 eV (about 0.5% of an ionisation energy), and in 1 a value changed by over 0.2 eV or only one search found the ion. Of 57 with a transition metal, 54 kept their ionisation energies and adiabatic affinity within 0.05 eV (about 0.5% of an ionisation energy), and in none a value changed by over 0.2 eV or only one search found the ion.", "check_in_a_second_code": "Psi4 1.11 repeated ωB97M-V's single points for 56 small molecules drawn at random, from its own first guess and with no search for the electronic state. Of 99 adiabatic ionisation energies and affinities, 88 agree within 0.02 eV (about 0.2% of an ionisation energy, or 1% of an affinity), and 9 differ by over 0.1 eV. In 8 of those Psi4's total energies are the higher, as they would be if it stopped in a higher state. The median difference is 0.3 meV. ", "ionisation": {"vertical_ionisation_energy": {"eV": {"ωB97M-V": 6.14, "PBE0-D3(BJ)": 6.13, "r²SCAN-D4": 6.2, "B2GP-PLYP-D3(BJ)": 6.09, "CCSD(T)": 6.18}, "agreement": "They agree on its sign, and span 0.11 eV (2% of ωB97M-V's).", "of_which_eV": {"spin–orbit": -0.01}}, "adiabatic_ionisation_energy": {"eV": {"ωB97M-V": 5.75, "PBE0-D3(BJ)": 5.79, "r²SCAN-D4": 5.93, "B2GP-PLYP-D3(BJ)": 5.63, "CCSD(T)": 5.77}, "agreement": "They agree on its sign, and span 0.30 eV (5% of ωB97M-V's).", "of_which_eV": {"zero-point": 0.03, "spin–orbit": 0.0}}, "the_ion's_relaxation_from_the_neutral's_structure_in_ωB97M-V_eV": -0.44, "the_orbital_that_is_emptied_in_ωB97M-V": {"percent_on": {"Mo 4d": 55, "C 2p": 38, "beyond the free atoms' filled and partly filled shells": 5}, "rms_radius_Å": 1.9, "without_that_electron_it_is_a": "quintet"}}, "attachment": {"vertical_electron_affinity": {"eV": {"ωB97M-V": 0.79, "PBE0-D3(BJ)": 0.83, "r²SCAN-D4": 0.91, "B2GP-PLYP-D3(BJ)": 0.81, "CCSD(T)": 0.98}, "agreement": "They agree on its sign, and span 0.19 eV (24% of ωB97M-V's).", "of_which_eV": {"spin–orbit": -0.02}}, "adiabatic_electron_affinity": {"eV": {"ωB97M-V": 0.94, "PBE0-D3(BJ)": 0.97, "r²SCAN-D4": 1.06, "B2GP-PLYP-D3(BJ)": 0.95, "CCSD(T)": 1.12}, "agreement": "They agree on its sign, and span 0.18 eV (19% of ωB97M-V's).", "of_which_eV": {"zero-point": 0.02, "spin–orbit": -0.02}}, "anion's_vertical_detachment_energy": {"eV": {"ωB97M-V": 0.97, "PBE0-D3(BJ)": 1.05, "r²SCAN-D4": 1.21, "B2GP-PLYP-D3(BJ)": 1.02, "CCSD(T)": 1.22}, "agreement": "They agree on its sign, and span 0.25 eV (26% of ωB97M-V's).", "of_which_eV": {"spin–orbit": -0.04}}, "the_ion's_relaxation_from_the_neutral's_structure_in_ωB97M-V_eV": -0.14, "the_extra_electron's_orbital_in_the_relaxed_anion_in_ωB97M-V": {"percent_on": {"Mo 5s": 74, "Mo 4d": 13, "beyond the free atoms' filled and partly filled shells": 9}, "rms_radius_Å": 2.4, "without_that_electron_it_is_a": "sextet"}}, "breaking": {"a_threshold_is": "The least energy that an electron has to bring, for two parts at rest in their lowest forms. An ion can appear later than that, since no barrier or rate of breaking is calculated, and attachment happens only at the molecule's resonances, which aren't calculated either. A negative threshold means that the step gives out energy. To break a bond into neutrals or an ion pair, an electron usually has to excite the molecule first, which can take several eV more than the energy given. Only the breaks that are listed were calculated, and another, such as one within a ligand or the loss of H2 or HX, may need less.", "breaks": [{"parts": [{"species": "Mo", "name": "molybdenum atom", "spins": {"Mo": "septet", "Mo⁺": "sextet", "Mo⁻": "sextet"}, "in_ωB97M-V_eV": {"adiabatic ionisation energy": 6.91, "adiabatic electron affinity": 0.62}}, {"species": "Cp", "name": "cyclopentadienyl radical", "spins": {"Cp": "doublet", "Cp⁺": "triplet", "Cp⁻": "singlet"}, "in_ωB97M-V_eV": {"adiabatic ionisation energy": 8.32, "adiabatic electron affinity": 1.78}}], "thresholds": [{"bond dissociation energy at 0 K": "MoCp → Mo + Cp", "eV": {"ωB97M-V": 2.37, "PBE0-D3(BJ)": 2.21, "r²SCAN-D4": 2.09, "B2GP-PLYP-D3(BJ)": 2.48, "CCSD(T)": 2.36}, "agreement": "They agree on its sign, and span 0.39 eV (16% of ωB97M-V's).", "of_which_eV": {"zero-point": -0.11, "spin–orbit": 0.02}}, {"dissociative ionisation": "e⁻ + MoCp → Mo⁺ + Cp + 2 e⁻", "eV": {"ωB97M-V": 9.29, "PBE0-D3(BJ)": 9.4, "r²SCAN-D4": 9.57, "B2GP-PLYP-D3(BJ)": 9.45, "CCSD(T)": 9.44}, "agreement": "They agree on its sign, and span 0.28 eV (3% of ωB97M-V's).", "of_which_eV": {"zero-point": -0.11, "spin–orbit": 0.02}, "dissociation_energy_of_MoCp⁺_into_these_in_ωB97M-V_eV": 3.54}, {"dissociative ionisation": "e⁻ + MoCp → Mo + Cp⁺ + 2 e⁻", "eV": {"ωB97M-V": 10.69, "PBE0-D3(BJ)": 10.45, "r²SCAN-D4": 10.29, "B2GP-PLYP-D3(BJ)": 10.67, "CCSD(T)": 10.75}, "agreement": "They agree on its sign, and span 0.46 eV (4% of ωB97M-V's).", "of_which_eV": {"zero-point": -0.03, "spin–orbit": 0.02}, "dissociation_energy_of_MoCp⁺_into_these_in_ωB97M-V_eV": 4.94}, {"dissociative attachment": "e⁻ + MoCp → Mo⁻ + Cp", "eV": {"ωB97M-V": 1.76, "PBE0-D3(BJ)": 1.86, "r²SCAN-D4": 1.77, "B2GP-PLYP-D3(BJ)": 1.92, "CCSD(T)": 1.66}, "agreement": "They agree on its sign, and span 0.26 eV (15% of ωB97M-V's).", "of_which_eV": {"zero-point": -0.11, "spin–orbit": 0.02}, "dissociation_energy_of_MoCp⁻_into_these_in_ωB97M-V_eV": 2.7}, {"dissociative attachment": "e⁻ + MoCp → Mo + Cp⁻", "eV": {"ωB97M-V": 0.59, "PBE0-D3(BJ)": 0.47, "r²SCAN-D4": 0.41, "B2GP-PLYP-D3(BJ)": 0.65, "CCSD(T)": 0.54}, "agreement": "They agree on its sign, and span 0.24 eV (41% of ωB97M-V's).", "of_which_eV": {"zero-point": -0.11, "spin–orbit": 0.02}, "dissociation_energy_of_MoCp⁻_into_these_in_ωB97M-V_eV": 1.54}, {"ion pair": "e⁻ + MoCp → Mo⁺ + Cp⁻ + e⁻", "eV": {"ωB97M-V": 7.51, "PBE0-D3(BJ)": 7.67, "r²SCAN-D4": 7.88, "B2GP-PLYP-D3(BJ)": 7.62, "CCSD(T)": 7.63}, "agreement": "They agree on its sign, and span 0.37 eV (5% of ωB97M-V's).", "of_which_eV": {"zero-point": -0.11, "spin–orbit": 0.02}}]}], "notes": ["In ωB97M-V the lowest dissociative ionisation here is e⁻ + MoCp → Mo⁺ + Cp + 2 e⁻, at 9.29 eV. It's the lowest in the other methods too.", "In ωB97M-V the lowest dissociative attachment here is e⁻ + MoCp → Mo + Cp⁻, at 0.59 eV. It's the lowest in the other methods too."]}, "structures": [{"species": "MoCp", "spin": "sextet", "⟨S²⟩_in_ωB97M-V": 8.76, "spins_relaxed": ["doublet", "quartet", "sextet"], "electronic_energies_of_other_low_spins_over_this_one_eV": {"doublet": {"ωB97M-V": 0.22, "PBE0-D3(BJ)": 0.37, "r²SCAN-D4": 0.47, "B2GP-PLYP-D3(BJ)": 0.15}, "quartet": {"ωB97M-V": 0.32, "PBE0-D3(BJ)": 0.27, "r²SCAN-D4": 0.31, "B2GP-PLYP-D3(BJ)": 0.17}}, "starts_relaxed": {"by the learned potential": 78, "by DFT": 3}, "in_ωB97X-D3(BJ)": {"parts": [{"part": "Mo", "count": 1, "Hirshfeld_charge_e": 0.26, "Hirshfeld_spin": 4.59}, {"part": "Cp", "count": 1, "distances_Å": {"Mo–C": [2.333, 2.372, 2.485, 2.531, 2.586]}, "Hirshfeld_charge_e": -0.26, "Hirshfeld_spin": 0.4}], "zero_point_energy_eV": 2.249, "atoms_Å": "Mo 0.000 0.000 0.000; C 0.047 2.309 0.335; C 1.420 2.037 0.089; C 1.550 1.641 -1.260; C 0.272 1.687 -1.867; C -0.664 2.097 -0.887; H -0.375 2.680 1.257; H 2.221 2.124 0.809; H 2.471 1.354 -1.749; H 0.047 1.452 -2.897; H -1.720 2.265 -1.042"}}, {"species": "MoCp⁺", "spin": "triplet", "⟨S²⟩_in_ωB97M-V": 2.01, "spins_relaxed": ["singlet", "triplet", "quintet", "septet"], "electronic_energies_of_other_low_spins_over_this_one_eV": {"quintet": {"ωB97M-V": 0.21, "PBE0-D3(BJ)": 0.17, "r²SCAN-D4": 0.17, "B2GP-PLYP-D3(BJ)": 0.29}, "singlet": {"ωB97M-V": 0.25, "PBE0-D3(BJ)": 0.32, "r²SCAN-D4": 0.35, "B2GP-PLYP-D3(BJ)": 0.32, "note": "This is a mixture of spins (⟨S²⟩ is 0.94 in ωB97M-V), so the pure singlet's gap may differ much. It's probably about twice as large."}}, "starts_relaxed": {"by the learned potential": 56, "by DFT": 8}, "in_ωB97X-D3(BJ)": {"parts": [{"part": "Mo", "count": 1, "Hirshfeld_charge_e": 0.82, "Hirshfeld_spin": 1.83}, {"part": "Cp", "count": 1, "distances_Å": {"Mo–C": [2.142, 2.154, 2.206, 2.23, 2.266]}, "Hirshfeld_charge_e": 0.18, "Hirshfeld_spin": 0.16}], "zero_point_energy_eV": 2.281, "atoms_Å": "Mo 0.000 0.000 0.000; C -0.610 -0.799 -2.031; C 0.016 0.469 -2.155; C -0.756 1.425 -1.409; C -1.863 0.712 -0.814; C -1.754 -0.660 -1.208; H -0.235 -1.729 -2.435; H 0.918 0.675 -2.713; H -0.579 2.489 -1.361; H -2.660 1.143 -0.226; H -2.412 -1.462 -0.905"}}, {"species": "MoCp⁻", "spin": "septet", "⟨S²⟩_in_ωB97M-V": 12.01, "spins_relaxed": ["singlet", "triplet", "quintet", "septet"], "electronic_energies_of_other_low_spins_over_this_one_eV": {"quintet": {"ωB97M-V": 0.43, "PBE0-D3(BJ)": 0.63, "r²SCAN-D4": 0.7, "B2GP-PLYP-D3(BJ)": 0.54, "note": "This is a mixture of spins (⟨S²⟩ is 6.69 in ωB97M-V), so the pure quintet's gap may differ much."}, "triplet": {"ωB97M-V": 0.72, "PBE0-D3(BJ)": 0.77, "r²SCAN-D4": 0.88, "B2GP-PLYP-D3(BJ)": 0.51}, "singlet": {"ωB97M-V": 0.73, "PBE0-D3(BJ)": 0.81, "r²SCAN-D4": 0.97, "B2GP-PLYP-D3(BJ)": 0.55, "note": "This is a mixture of spins (⟨S²⟩ is 1.02 in ωB97M-V), so the pure singlet's gap may differ much."}}, "starts_relaxed": {"by the learned potential": 56, "by DFT": 8}, "in_ωB97X-D3(BJ)": {"parts": [{"part": "Mo", "count": 1, "Hirshfeld_charge_e": -0.41, "Hirshfeld_spin": 5.53}, {"part": "Cp", "count": 1, "distances_Å": {"Mo–C": [2.558, 2.558, 2.558, 2.558, 2.558]}, "Hirshfeld_charge_e": -0.59, "Hirshfeld_spin": 0.47}], "zero_point_energy_eV": 2.234, "atoms_Å": "Mo 0.000 0.000 0.000; C -2.242 0.243 -1.208; C -1.558 -0.814 -1.859; C -0.424 -0.267 -2.509; C -0.407 1.128 -2.260; C -1.530 1.443 -1.456; H -3.148 0.150 -0.626; H -1.851 -1.855 -1.860; H 0.301 -0.818 -3.094; H 0.333 1.829 -2.621; H -1.799 2.427 -1.097"}}], "run_times": ["search over shapes, conformers and spins, with the learned potential OrbMol-v2 (11 atoms): 68 s on 4 vCPUs (AMD EPYC).", "ωB97X-D3(BJ) relaxations of a neutral species, with its vibrations, and its single points in four functionals and with spin–orbit coupling, and its ions at that structure, its Hartree–Fock orbitals and its dipole in small fields, in PySCF (11 atoms): 1,781 s on 8 vCPUs (AMD EPYC).", "CCSD(T) in a quadruple-zeta basis, in PySCF, 6 runs (11 atoms): 1,171 to 2,274 s each on 16 vCPUs (AMD EPYC, Intel Xeon).", "search over the ions' shapes, conformers and spins, with the learned potential OrbMol-v2, 2 runs (10 to 11 atoms): 28 to 66 s each on 4 vCPUs (AMD EPYC, Intel Xeon).", "ωB97X-D3(BJ) relaxations of a cation, with its vibrations, and its single points in four functionals and with spin–orbit coupling, in PySCF (11 atoms): 1,416 s on 8 vCPUs (AMD EPYC).", "ωB97X-D3(BJ) relaxations of an anion, with its vibrations, and its single points in four functionals and with spin–orbit coupling, in PySCF (11 atoms): 2,725 s on 8 vCPUs (AMD EPYC).", "ωB97X-D3(BJ) relaxations of a neutral species, with its vibrations, and its single points in four functionals and with spin–orbit coupling, and its ions at that structure, its Hartree–Fock orbitals and its dipole in small fields, in PySCF, 2 runs (1 to 10 atoms): 51 to 519 s each on 4 vCPUs (AMD EPYC).", "CCSD(T) in a quadruple-zeta basis, in PySCF, 3 runs (1 atoms): 22 to 31 s each on 4 vCPUs (AMD EPYC).", "ωB97X-D3(BJ) relaxations of a cation, with its vibrations, and its single points in four functionals and with spin–orbit coupling, in PySCF, 2 runs (1 to 10 atoms): 43 to 537 s each on 4 vCPUs (AMD EPYC).", "ωB97X-D3(BJ) relaxations of an anion, with its vibrations, and its single points in four functionals and with spin–orbit coupling, in PySCF, 2 runs (1 to 10 atoms): 40 to 441 s each on 4 vCPUs (AMD EPYC).", "CCSD(T) in a quadruple-zeta basis, in PySCF, 3 runs (10 atoms): 145 to 487 s each on 8 vCPUs (AMD EPYC, Intel Xeon)."]}